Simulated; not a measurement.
{"formula": "SrCu2Si2", "space_group": "I4/mmm", "property": "electric field gradients and quadrupole couplings", "method": {"name": "r²SCAN", "program": "dft", "known_error": "In our tests on 74 crystals, 83 quadrupole couplings of various elements lay typically 10% from the measured ones, and within 25% four times in five, though small ones can be far off."}, "caution": "Some of these results are doubtful; see the notes after them.", "structure": {"cell": {"a": 4.178, "c": 9.885}, "sites": [["Sr", "2a", 0, 0, 0], ["Cu", "4d", 0, 0.5, 0.25], ["Si", "4e", 0, 0, 0.3755]], "relaxed_in": "r²SCAN", "starting_structure": "a measured one from the Crystallography Open Database"}, "values": {"sites": null}, "ground_state": {"method": "r²SCAN", "program": "dft", "energy_above_hull_meV_per_atom": 16, "magnetic_order": "none"}, "notes_on_the_results": {"notes": ["The gradients are for atoms at rest. Vzz is the tensor's principal value of largest size, in 10²¹ V/m², and η its asymmetry. C_Q is the size of eQVzz/h, for ⁶³Cu, which has spin 3/2 and Q = −220 mb (Stone, IAEA, INDC(NDS)-0833, 2021). None is given as a value, since a gradient at Cu didn't settle.", "The gradient at Cu didn't settle, since its Vzz of about −0.25 changes by 0.07 on a coarser mesh of k-points.", "Vzz at other sites: Sr +1.02, Si +1.81.", "At another element's site that isn't called unsure, a coarser mesh of k-points may change the gradient by up to a quarter, or by 0.04 × 10²¹ V/m² where it is small."]}, "run_times": {"this_property": ["r²SCAN single point with electric field gradients, 2 runs (5 atoms): 7 s (2,025 k-points) and 14 s (4,800 k-points) on 4 vCPUs (AMD EPYC)."]}}